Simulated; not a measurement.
{"material": "amorphous SiO₂/largely crystalline HfO₂ with an oxide layer of 75% La and 25% Li", "family": "dipole layers between amorphous silica and largely crystalline hafnia", "design": {"dopant": "La", "codopant": "Li", "share": 25}, "added_cations_1e14_per_cm2": {"La": 5.44, "Li": 1.81}, "method": "Learned potentials made this structure. NEP89 quenched the two films, and PET-MAD relaxed them, and then, with every mass set to 25 u, melted the middle of the stack at 5000 K, held it at 3200 K for 4.5 ps, cooled it to 1400 K in 9 ps and then to 100 K, and relaxed it. r²SCAN at 500 eV (PAW, Γ point, dipole correction) then relaxed it for up to 12 steps, towards 0.12 eV/Å. Atoms tagged 0 stayed where the potentials put them, and those tagged 2 moved as one body. The undoped stacks' and crystalline oxides' values were calculated beforehand in the DFT code, with the same PAW files. A threshold shift is the vacuum step of a blank, which is the same stack with a layer of HfO₂, less this stack's.", "check_against_measurements": "This method missed its check: for six elements, differences between mean shifts were 0.32 V off, where 0.25 was allowed and predicting no change gives 0.44. That supports a large change's direction, and not its size. The other quantities are unchecked. No measured shift was compared for Li.", "limits": "There is no silicon channel, gate metal or fixed charge, and the layer was put at the interface by hand. The potentials have no explicit long-range electrostatics. PET-MAD's energies favour large dipoles more than r²SCAN's do, so it probably exaggerates differences between layers. The slab's free faces can set its gap. The melt's height is fixed by an assumed volume for each oxide, which the added thickness mostly repeats.", "note": "This is one small glass. Its step scatters from glass to glass by 0.6 to 1.2 V, depending on the layer, so only the mean of many is a prediction. A state's shares are as the DFT code divides it among the atoms, and another division would give other shares.", "zero_of_the_shifts": "The blank only adds HfO₂ to HfO₂, which should shift nothing, yet its vacuum step lies 0.26 ± 0.05 V from that of the stack with no layer, for an unknown cause. So the zero of these shifts is unsure by about that much, and those from the blank were mostly more negative than the measured ones.", "threshold_shift_of_all_cells_V": {"mean": -0.738, "standard_error": 0.068, "cells": 127, "mean_from_the_stack_with_no_layer": -0.471}, "r2SCAN": {"vacuum_step_hafnia_less_silica_eV": -1.456, "slab_gap_eV": 4.035, "highest_filled_state_shares": {"O": 0.96, "Si": 0.04, "Hf": 0.0, "La": 0.0, "Li": 0.0}, "lowest_empty_state_shares": {"O": 0.49, "Si": 0.01, "Hf": 0.32, "La": 0.17, "Li": 0.0}, "threshold_shift_V": 0.689, "largest_force_left_eV_per_angstrom": 0.04, "dopants": {"La": {"effective_coordination_number": 5.71, "oxygen_bond_angstrom": 2.431, "share_of_its_oxygens_on_Si": 0.44, "share_of_its_oxygens_on_Hf": 0.63}, "Li": {"effective_coordination_number": 2.68, "oxygen_bond_angstrom": 1.913, "share_of_its_oxygens_on_Si": 1.0, "share_of_its_oxygens_on_Hf": 0.0}}, "Si_O_Si_bridges": 43, "oxygens_on_one_Si": 11, "O_O_bonds": 0}, "structure_from_the_learned_potentials": {"cell_angstrom": [10.5, 10.5, 29.0], "elements": "O Si Si O O Si Si O O Si O O O O O O Si Si O O O O O Si O O O O O Si O O Si Si Si O O O O O Si O Si O O Si O Si O O O O O O Si Si Si O Si O Si O O O O O Si Si Si O O O O O Hf O O O O O Hf O Hf O Hf O O O O Hf O O O O O Hf O Hf Hf O Hf O O Hf Hf O O O O Hf O O Hf O O Hf Hf O Hf Hf O Hf Hf O O O Hf O O O O Hf O Hf O O Hf Hf O O O O O O O La O Li La O O La O La La O O La O Li O O", "tags": "100010010110110111110011000011111010011100101100100110011100101100100111222212212121221211222221122221211212112212211212111111212112211222111111111111111111111111", "positions_angstrom": [[9.681, 3.507, 9.625], [0.858, 0.258, 6.501], [0.683, 7.931, 6.154], [0.767, 7.976, 7.784], [10.478, 3.168, 12.619], [5.648, 7.048, 6.408], [1.409, 3.101, 6.566], [4.39, 5.847, 12.589], [6.904, 7.275, 5.356], [1.488, 2.962, 12.098], [3.86, 1.921, 14.376], [8.52, 2.298, 8.029], [2.424, 4.198, 12.605], [5.909, 1.73, 16.519], [2.857, 6.079, 7.873], [4.65, 3.549, 11.278], [4.379, 8.943, 14.372], [3.667, 4.756, 11.644], [9.027, 7.771, 11.045], [10.3, 9.688, 9.899], [10.346, 3.455, 6.308], [1.143, 9.414, 5.62], [3.27, 1.077, 19.302], [9.438, 9.312, 11.248], [4.306, 6.373, 5.752], [8.108, 4.556, 6.807], [7.948, 8.412, 7.44], [8.141, 2.042, 5.556], [8.118, 10.259, 11.209], [8.075, 2.82, 9.556], [9.053, 5.297, 11.782], [1.955, 8.044, 9.734], [5.66, 6.757, 12.907], [8.178, 8.204, 5.82], [6.72, 0.142, 10.493], [1.36, 10.481, 8.024], [1.685, 6.778, 5.626], [1.59, 3.043, 10.517], [6.351, 9.449, 9.433], [3.578, 7.996, 15.378], [8.206, 0.493, 6.109], [6.148, 6.028, 7.556], [8.979, 3.784, 12.384], [6.993, 0.261, 7.204], [1.54, 0.974, 15.045], [2.705, 0.94, 13.899], [1.627, 2.932, 8.153], [8.802, 3.104, 6.632], [10.218, 9.56, 12.605], [5.395, 8.51, 7.137], [6.852, 3.969, 9.058], [8.248, 3.624, 13.794], [3.156, 5.725, 10.426], [9.749, 0.4, 6.624], [2.838, 5.842, 6.279], [0.751, 3.74, 9.337], [8.222, 6.399, 10.93], [6.799, 6.62, 11.768], [6.639, 9.308, 7.873], [1.596, 1.596, 5.933], [5.084, 5.089, 15.12], [2.412, 4.269, 5.994], [5.513, 0.297, 11.526], [6.9, 1.572, 9.744], [9.667, 7.594, 5.63], [8.064, 9.692, 5.115], [2.174, 6.41, 9.325], [0.899, 9.18, 8.875], [7.376, 5.182, 8.125], [8.093, 6.087, 9.322], [8.045, 2.946, 11.306], [0.885, 5.379, 9.308], [4.706, 6.622, 22.074], [4.376, 8.371, 23.885], [3.228, 10.121, 23.459], [7.185, 4.872, 23.839], [8.966, 3.377, 18.144], [9.629, 8.374, 23.882], [7.228, 10.125, 21.879], [6.309, 3.272, 18.454], [0.564, 1.372, 22.352], [0.263, 8.379, 15.886], [5.821, 4.871, 22.36], [8.565, 8.607, 19.395], [3.231, 3.121, 23.456], [1.933, 4.877, 23.835], [8.521, 1.302, 19.679], [7.234, 6.616, 21.877], [6.177, 4.906, 20.278], [7.24, 10.076, 19.836], [4.704, 3.122, 22.066], [4.702, 10.124, 22.074], [9.955, 6.625, 22.069], [1.931, 1.372, 23.825], [9.628, 4.877, 23.885], [1.839, 10.039, 19.75], [0.89, 8.306, 20.31], [8.484, 6.622, 23.462], [5.819, 1.374, 22.364], [9.626, 1.367, 23.88], [8.482, 3.123, 23.467], [2.02, 1.49, 12.524], [1.978, 3.126, 21.873], [2.298, 3.057, 19.706], [4.929, 4.939, 18.585], [7.234, 3.122, 21.881], [5.724, 3.821, 14.394], [9.954, 3.126, 22.077], [3.161, 8.591, 19.207], [9.999, 1.498, 18.341], [9.948, 10.122, 22.064], [7.187, 8.371, 23.831], [10.221, 4.992, 18.313], [1.978, 10.119, 21.872], [1.983, 6.621, 21.872], [7.688, 3.332, 19.873], [7.562, 6.74, 19.736], [4.373, 1.376, 23.885], [7.054, 0.126, 16.07], [3.23, 6.621, 23.46], [6.002, 1.356, 20.233], [5.106, 1.62, 18.413], [2.233, 6.695, 19.656], [8.303, 9.103, 16.524], [3.397, 4.842, 19.991], [1.059, 2.836, 18.115], [0.569, 4.876, 22.358], [3.734, 3.201, 18.031], [1.935, 8.374, 23.829], [6.087, 10.256, 18.14], [0.86, 6.836, 18.151], [8.482, 10.121, 23.461], [7.184, 1.376, 23.84], [9.755, 8.306, 17.652], [8.731, 5.039, 20.018], [4.375, 4.867, 23.88], [0.568, 8.375, 22.354], [5.816, 8.373, 22.36], [0.561, 4.729, 16.42], [6.132, 6.625, 18.403], [8.846, 6.46, 17.916], [8.919, 1.212, 16.664], [0.372, 10.106, 18.254], [6.15, 8.408, 20.289], [5.464, 9.575, 15.376], [1.772, 6.643, 15.883], [5.928, 6.386, 14.474], [5.364, 2.978, 9.688], [4.816, 8.234, 17.574], [7.62, 0.768, 14.33], [3.329, 9.948, 13.586], [9.984, 10.276, 14.696], [5.095, 8.299, 13.022], [6.046, 2.19, 12.924], [2.369, 3.125, 16.021], [0.911, 4.826, 19.993], [3.445, 6.312, 17.931], [7.564, 3.428, 16.033], [3.468, 5.056, 15.225], [4.211, 9.543, 11.754], [5.675, 4.941, 16.613], [0.826, 1.416, 20.227]]}, "structure_after_r2SCAN": {"cell_angstrom": [10.5, 10.5, 29.0], "elements": "O Si Si O O Si Si O O Si O O O O O O Si Si O O O O O Si O O O O O Si O O Si Si Si O O O O O Si O Si O O Si O Si O O O O O O Si Si Si O Si O Si O O O O O Si Si Si O O O O O Hf O O O O O Hf O Hf O Hf O O O O Hf O O O O O Hf O Hf Hf O Hf O O Hf Hf O O O O Hf O O Hf O O Hf Hf O Hf Hf O Hf Hf O O O Hf O O O O Hf O Hf O O Hf Hf O O O O O O O La O Li La O O La O La La O O La O Li O O", "tags": "100010010110110111110011000011111010011100101100100110011100101100100111222212212121221211222221122221211212112212211212111111212112211222111111111111111111111111", "positions_angstrom": [[9.727, 3.49, 9.626], [0.858, 0.258, 6.501], [0.683, 7.931, 6.154], [0.767, 7.976, 7.784], [10.551, 3.283, 12.576], [5.648, 7.048, 6.408], [1.409, 3.101, 6.566], [4.42, 6.108, 12.556], [6.904, 7.275, 5.356], [1.576, 3.096, 12.101], [4.046, 2.207, 14.353], [8.52, 2.298, 8.029], [2.497, 4.342, 12.61], [6.219, 2.11, 16.511], [2.857, 6.079, 7.873], [4.773, 3.727, 11.371], [4.666, 9.248, 14.363], [3.754, 4.92, 11.673], [9.099, 7.827, 10.978], [10.32, 9.755, 9.886], [10.346, 3.455, 6.308], [1.143, 9.414, 5.62], [3.65, 1.501, 19.288], [9.481, 9.363, 11.24], [4.306, 6.373, 5.752], [8.108, 4.556, 6.807], [7.948, 8.412, 7.44], [8.141, 2.042, 5.556], [8.129, 10.261, 11.246], [8.11, 2.844, 9.557], [9.103, 5.401, 11.724], [1.945, 8.061, 9.732], [5.739, 6.98, 12.812], [8.178, 8.204, 5.82], [6.75, 0.19, 10.519], [1.36, 10.481, 8.024], [1.685, 6.778, 5.626], [1.68, 3.096, 10.519], [6.357, 9.507, 9.44], [3.957, 8.303, 15.435], [8.206, 0.493, 6.109], [6.148, 6.028, 7.556], [9.054, 3.904, 12.339], [6.993, 0.261, 7.204], [1.765, 1.284, 15.144], [2.884, 1.2, 13.966], [1.627, 2.932, 8.153], [8.802, 3.104, 6.632], [10.298, 9.61, 12.579], [5.395, 8.51, 7.137], [6.852, 3.969, 9.058], [8.375, 3.823, 13.776], [3.196, 5.778, 10.406], [9.749, 0.4, 6.624], [2.838, 5.842, 6.279], [0.79, 3.751, 9.344], [8.263, 6.481, 10.86], [6.824, 6.754, 11.64], [6.639, 9.308, 7.873], [1.596, 1.596, 5.933], [5.331, 5.402, 15.115], [2.412, 4.269, 5.994], [5.564, 0.454, 11.557], [6.971, 1.603, 9.766], [9.667, 7.594, 5.63], [8.064, 9.692, 5.115], [2.181, 6.432, 9.322], [0.899, 9.18, 8.875], [7.376, 5.182, 8.125], [8.128, 6.102, 9.276], [8.092, 3.032, 11.317], [0.902, 5.391, 9.32], [5.15, 7.084, 22.087], [4.82, 8.834, 23.898], [3.671, 10.584, 23.472], [7.629, 5.334, 23.852], [9.324, 3.818, 18.145], [10.073, 8.837, 23.895], [7.672, 10.588, 21.892], [6.669, 3.713, 18.435], [1.008, 1.835, 22.365], [0.582, 8.804, 15.885], [6.264, 5.334, 22.373], [8.947, 9.072, 19.411], [3.674, 3.584, 23.469], [2.377, 5.34, 23.848], [8.912, 1.739, 19.685], [7.677, 7.078, 21.89], [6.575, 5.347, 20.284], [7.623, 10.522, 19.846], [5.148, 3.584, 22.079], [5.146, 10.587, 22.087], [10.399, 7.088, 22.082], [2.375, 1.835, 23.838], [10.072, 5.34, 23.898], [2.209, 10.502, 19.759], [1.289, 8.762, 20.323], [8.928, 7.085, 23.475], [6.262, 1.837, 22.377], [10.07, 1.83, 23.893], [8.926, 3.586, 23.48], [2.108, 1.64, 12.597], [2.422, 3.588, 21.886], [2.662, 3.508, 19.702], [5.286, 5.378, 18.598], [7.678, 3.585, 21.894], [5.906, 4.072, 14.456], [10.398, 3.589, 22.09], [3.522, 9.047, 19.192], [10.335, 1.929, 18.304], [10.392, 10.585, 22.077], [7.631, 8.834, 23.844], [10.563, 5.452, 18.337], [2.422, 10.582, 21.885], [2.426, 7.084, 21.885], [8.053, 3.768, 19.863], [7.941, 7.188, 19.739], [4.817, 1.839, 23.898], [7.362, 0.486, 16.075], [3.674, 7.084, 23.473], [6.404, 1.831, 20.237], [5.47, 2.052, 18.425], [2.609, 7.15, 19.653], [8.628, 9.498, 16.538], [3.79, 5.291, 20.022], [1.416, 3.244, 18.117], [1.013, 5.339, 22.371], [4.085, 3.642, 18.053], [2.379, 8.837, 23.842], [6.449, 10.68, 18.161], [1.205, 7.287, 18.159], [8.926, 10.584, 23.474], [7.628, 1.839, 23.853], [10.125, 8.761, 17.666], [9.114, 5.474, 20.028], [4.819, 5.33, 23.892], [1.012, 8.838, 22.367], [6.26, 8.836, 22.373], [0.869, 5.146, 16.444], [6.494, 7.056, 18.422], [9.197, 6.924, 17.955], [9.195, 1.622, 16.675], [0.729, 10.551, 18.268], [6.551, 8.857, 20.305], [5.771, 9.976, 15.279], [2.065, 7.048, 15.877], [6.141, 6.631, 14.344], [5.387, 3.016, 9.773], [5.159, 8.654, 17.589], [7.937, 1.026, 14.313], [3.519, 10.211, 13.656], [10.205, 10.582, 14.591], [5.23, 8.542, 12.974], [6.186, 2.376, 13.002], [2.657, 3.477, 16.036], [1.303, 5.275, 19.985], [3.794, 6.744, 17.953], [7.833, 3.818, 16.043], [3.716, 5.397, 15.232], [4.206, 9.776, 11.781], [5.97, 5.388, 16.595], [1.23, 1.876, 20.245]]}, "run_times": ["melt and quench of 2 cells with the learned potential PET-MAD, 64 runs (162 atoms): 2,010 to 5,324 s each on 4 vCPUs (AMD EPYC, Intel Xeon).", "r²SCAN relaxation, 127 runs (162 atoms): 122 to 1,111 s each on 16 vCPUs (AMD EPYC, Intel Xeon).", "HSE06 single point, 4 runs (162 atoms): 418 to 564 s each on 16 vCPUs (AMD EPYC)."]}